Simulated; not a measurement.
{"formula": "Mg4Pd2Ag", "space_group": "R-3m", "property": "orbital make-up of the electronic states", "method": {"name": "r²SCAN, with Löwdin's projections of the states", "program": "our DFT code", "known_error": "In our tests on 61 crystals, our DFT code and VASP agreed within 0.05 eV on a centre and 1 point on a share nine times in ten, but another choice of orbitals often changes a share by 10 to 60% of itself, and typically moves a centre by 0.1 eV, or by 0.3 for an early metal's d and 0.7 for a metal's p."}, "notes": ["Our DFT code projects the states on free atoms' orbitals, made orthogonal by Löwdin's method, and our own script averages over energy, so counts and shares are approximate.", "A shell's centre is the mean energy of the middle 80% of its filled states, over all its element's atoms, and its marks are the means around their 10% and 90% points. Its count includes its share of the bonds, so a formally empty shell has one too.", "Energies are from the Fermi level, and states are counted down to −12 eV. A shell may have gaps between its marks, so its centre is a mean and needn't be a level. Weight in a distant band can pull a mark far out, and the centre too.", "Densities of states are of both spins, and are converged to about 5%, except beside narrow peaks and in dips. Those at the Fermi level are averaged over about 0.1 eV, so beside a steep edge they take in its tail."], "caution": "Some of these results are doubtful; see the notes after them.", "values": {"filled_shells": {"Pd 4d": {"electrons_per_atom": 9.7, "centre_eV": -3.14, "lower_mark_eV": -4.1, "upper_mark_eV": -2.5}, "Ag 4d": {"electrons_per_atom": 9.9, "centre_eV": -5.44, "lower_mark_eV": -5.8, "upper_mark_eV": -4.0}}, "states_at_the_fermi_level_per_eV_per_atom": 0.36, "mean_states_per_eV_per_atom_in_ranges_from_the_fermi_level": {"−1.5 to 0 eV": 0.3, "−0.3 to 0 eV": 0.36, "0 to 0.3 eV": 0.36, "0 to 1.5 eV": 0.29}, "shares_at_the_fermi_level_percent": {"Pd 4d": 9, "Ag 4d": 1, "the rest": 90}, "states_at_the_fermi_level_per_eV_per_atom_of_its_element": {"Pd 4d": 0.11, "Ag 4d": 0.028}}, "structure": {"cell": {"a": 4.547, "c": 21.364}, "sites": [["Mg", "6c", 0, 0, 0.1312], ["Mg", "6c", 0, 0, 0.3863], ["Pd", "6c", 0, 0, 0.2576], ["Ag", "3a", 0, 0, 0]], "relaxed_in": "r²SCAN", "starting_structure": "a calculated one from the Alexandria database"}, "ground_state": {"method": "r²SCAN", "program": "our DFT code", "energy_above_hull_meV_per_atom": 38, "magnetic_order": "none"}, "notes_on_the_results": {"notes": ["Within 1.5 eV of the Fermi level the density of states, per eV and atom and averaged over about 0.1 eV, is highest (0.37) at −0.05 eV. Within 1.5 eV of the Fermi level it is lowest (0.23) at +1.25 eV.", "The rest of the states lies in shells that aren't named, such as most elements' outer s, or in no orbital, as between the atoms. At the Fermi level it is so large that the named shells are a poor description. Most metals' empty p shells aren't projected on, so their neighbours' counts and shares take in part of that weight."]}, "run_times": {"this_property": ["Our DFT code, r²SCAN single point with density of states (7 atoms, 9×9×9 k-mesh, 17×17×17 k-mesh for the density of states): 17 s on 16 vCPUs (AMD EPYC)."]}}